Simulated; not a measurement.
{"series": "Capture at the (0/-1) level of interstitial P, in several hosts", "what_changes": "the host", "about": "These values are gathered from the members' own records, and the series may have further members that aren't given here. A pair of members is compared in the methods that have both. The methods disagree on it if two put it in opposite orders, each by more than any stated margin, and it's otherwise too close to tell if one is within that margin. Signs are counted likewise. A percentage is null where the mean size is within the margin. Agreement between methods doesn't show that they're right.", "quantities": [{"quantity": "the level above the valence band, in eV", "methods_and_checks": ["DFT, in supercells of 120 to 224 sites, with the screened hybrid HSE06, r²SCAN with 1/ε∞ of exact exchange (DD-r²SCAN), the middle-range hybrid HISS and plain r²SCAN. Each has its own band edges and its own curves, along the line between the two charges' minima. A small v is a vacancy. HSE06's levels passed their lab check, missing 55 measured ones, mostly in Si, Ge and GaN, by 0.13 eV on average (10% of the gap), while HISS's and r²SCAN's failed it. HSE06's differences within a host missed by 0.14 eV, nearly their own mean size, its only three in oxides were about 0.4 eV too shallow, and no gate oxide or silicon nitride was checked."], "members": [{"member": "P_i in zinc-blende InP", "note": "Its own record has further notes. It's outside the gap in r²SCAN.", "HSE06": 1.3, "DD-r²SCAN": 1.33, "HISS": 1.52, "r²SCAN": 1.06}, {"member": "P_i in zinc-blende GaP", "note": "Its own record has further notes.", "HSE06": 1.26, "DD-r²SCAN": 1.3, "HISS": 1.48, "r²SCAN": 1.0}], "agreement": {"margin": 0.03, "all methods": {"on_each_member's_sign": {"agree": 2, "disagree": 0}, "on_each_pair's_order": {"agree": 0, "disagree": 0, "too_close_to_tell": 1}}, "DD-r²SCAN against HSE06": {"on_each_member's_sign": {"agree": 2, "disagree": 0}, "on_each_pair's_order": {"agree": 0, "disagree": 0, "too_close_to_tell": 1}, "mean_difference": 0.035, "mean_absolute_difference_as_percent_of_the_mean_size": 2.7, "mean_absolute_difference_in_changes_between_members_as_percent_of_their_mean_size": 25.0}, "HISS against HSE06": {"on_each_member's_sign": {"agree": 2, "disagree": 0}, "on_each_pair's_order": {"agree": 1, "disagree": 0}, "mean_difference": 0.22, "mean_absolute_difference_as_percent_of_the_mean_size": 17.2, "mean_absolute_difference_in_changes_between_members_as_percent_of_their_mean_size": 0.0}, "r²SCAN against HSE06": {"on_each_member's_sign": {"agree": 2, "disagree": 0}, "on_each_pair's_order": {"agree": 1, "disagree": 0}, "mean_difference": -0.25, "mean_absolute_difference_as_percent_of_the_mean_size": 19.5, "mean_absolute_difference_in_changes_between_members_as_percent_of_their_mean_size": 50.0}}}, {"quantity": "the mean of the two charges' relaxation energies, in eV", "methods_and_checks": ["DFT, in supercells of 120 to 224 sites, with the screened hybrid HSE06, r²SCAN with 1/ε∞ of exact exchange (DD-r²SCAN), the middle-range hybrid HISS and plain r²SCAN. Each has its own band edges and its own curves, along the line between the two charges' minima. A small v is a vacancy. These missed their lab check: 20 in HSE06, mostly in GaN, were too large by 0.17 eV on average (53% of their mean), as an offset and not a factor, though changes within a host were good to 28%."], "members": [{"member": "P_i in zinc-blende InP", "note": "Its own record has further notes.", "HSE06": 0.33, "DD-r²SCAN": 0.32, "HISS": 0.37, "r²SCAN": 0.29}, {"member": "P_i in zinc-blende GaP", "note": "Its own record has further notes.", "HSE06": 0.3, "DD-r²SCAN": 0.3, "HISS": 0.36, "r²SCAN": 0.27}], "agreement": {"margin": 0.03, "all methods": {"on_each_member's_sign": {"agree": 2, "disagree": 0}, "on_each_pair's_order": {"agree": 0, "disagree": 0, "too_close_to_tell": 1}}, "DD-r²SCAN against HSE06": {"on_each_member's_sign": {"agree": 2, "disagree": 0}, "on_each_pair's_order": {"agree": 0, "disagree": 0, "too_close_to_tell": 1}, "mean_difference": -0.005, "mean_absolute_difference_as_percent_of_the_mean_size": 1.6, "mean_absolute_difference_in_changes_between_members_as_percent_of_their_mean_size": 33.3}, "HISS against HSE06": {"on_each_member's_sign": {"agree": 2, "disagree": 0}, "on_each_pair's_order": {"agree": 0, "disagree": 0, "too_close_to_tell": 1}, "mean_difference": 0.05, "mean_absolute_difference_as_percent_of_the_mean_size": 15.9, "mean_absolute_difference_in_changes_between_members_as_percent_of_their_mean_size": 66.7}, "r²SCAN against HSE06": {"on_each_member's_sign": {"agree": 2, "disagree": 0}, "on_each_pair's_order": {"agree": 0, "disagree": 0, "too_close_to_tell": 1}, "mean_difference": -0.035, "mean_absolute_difference_as_percent_of_the_mean_size": 11.1, "mean_absolute_difference_in_changes_between_members_as_percent_of_their_mean_size": 33.3}}}]}